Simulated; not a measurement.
{"title": "Ti dissolved in Rh", "series": ["Guests in Rh, on the host's site", "Ti in elemental metals, on the host's site"], "method": "Plane-wave PAW DFT in our DFT code, in a neutral periodic cell of the ideal crystal, of fixed size, at 0 K, with no zero-point energy or spin–orbit coupling. The learned potential PET-OMat-S 1.0 proposed starting structures, and gives none of the values. r²SCAN relaxed them with quicker settings: a 2×2×2 k-mesh, a smearing of 0.2 eV, coarser grids, larger cores for a host's late metals, and plane waves that fade out around 390 eV. r²SCAN's energies are single points at those structures, on a 6×6×6 mesh (interpolated from a coarser one) with that cutoff at 450 eV and a search for lower electronic and magnetic states, and are extrapolated from a smearing of 0.1 eV to none. PBEsol, RPBE and optB86b-vdW gave single points on the coarse mesh, with spin only where r²SCAN has moments and with those structures stretched to each one's own lattice, and take r²SCAN's correction for the mesh.", "definitions": "A solution energy is that of putting one guest atom in the crystal, and is positive where that costs energy. The guest comes from hexagonal close-packed Ti. A removed host atom joins the host. A relaxation volume is by how much the defect would swell a free crystal, from the cell's pressure. The strain energy is roughly what that swelling would take off the solution energy, and hasn't been taken off. A route's highest saddle includes the making of any vacancy, and so is its activation energy in equilibrium, along its easiest direction. Routes and sites that aren't listed aren't compared, and may be lower.", "known_errors": "These solution energies haven't been checked against measurements. In metals, solutes' activation energies by vacancies were on average 6% off the measured ones, and their differences 74%. That misses our mark for the differences. In tests, a final mesh 1.6 times as dense moved 9 solution energies by 0.03 eV on average (0.9% of their size, and 0.06 eV at most). Cells of twice the size moved 15 solution energies by 0.05 eV on average (1.4% of their size, and 0.19 eV at most). VASP in our DFT code's place moved 9 solution energies by 0.01 eV on average (0.3% of their size, and 0.03 eV at most).", "host": {"name": "Rh", "structure": "face-centred cubic", "space_group": "Fm-3m (225)", "r²SCAN lattice constants, Å": [3.801, 3.801, 3.801], "r²SCAN bulk modulus, GPa": 280, "supercell": "108 sites, at least 11.4 Å from their images"}, "sites": {"on the Rh site": {"solution energy, eV": {"r²SCAN": -2.63, "PBEsol": -2.4, "RPBE": -2.36, "optB86b-vdW": -2.45}, "agreement": "r²SCAN, PBEsol, RPBE and optB86b-vdW put it from -2.63 to -2.36 eV, a spread of 10% of r²SCAN's value.", "in r²SCAN": {"guest's nearest atoms' distances, Å": {"Rh": [2.67, 2.67, 2.67, 2.67, 2.68, 2.68, 2.68, 2.68, 2.68, 2.68, 2.68, 2.68]}, "guest's Bader charge, e": 1.55, "guest's Bader volume, Å³": 8.6, "guest's moment, μB": 0.0, "relaxation volume, Å³": 1.1, "those distances in the perfect crystal, Å": {"Rh": [2.69, 2.69, 2.69, 2.69, 2.69, 2.69, 2.69, 2.69, 2.69, 2.69, 2.69, 2.69]}, "guest's distance from the site, Å": 0.0, "largest move of a host atom, Å": 0.03, "strain energy of the fixed cell, eV": 0.0, "atoms around the guest (x y z from it, Å)": "Rh -1.89 0.00 1.89; Rh -1.89 -1.89 0.00; Rh 0.00 -1.89 1.89; Rh -1.89 1.89 0.00; Rh -1.89 0.00 -1.89; Rh 0.00 1.89 1.89; Rh 1.89 0.00 1.89; Rh 1.89 -1.89 0.00; Rh 0.00 -1.89 -1.89; Rh 0.00 1.89 -1.89; Rh 1.89 0.00 -1.89; Rh 1.89 1.89 0.00"}}}, "compared": {"each route's highest saddle over the guest on its lowest site, eV": {"by vacancies": {"r²SCAN": 3.74, "PBEsol": 4.21, "RPBE": 3.46, "optB86b-vdW": 3.91}}}, "run_times": ["r²SCAN relaxation of the perfect supercell, in our DFT code (108 atoms): 53 s on 16 vCPUs (AMD EPYC).", "r²SCAN single points at the full cutoff, on the fine mesh with a search for lower electronic states, and on the coarse mesh, in our DFT code, 2 runs (108 atoms): 690 to 1,080 s each on 16 vCPUs (AMD EPYC).", "single points in PBEsol, RPBE, optB86b-vdW, in our DFT code, 2 runs (108 atoms): 174 to 225 s each on 8 vCPUs (AMD EPYC).", "relaxations of a reference crystal or molecule in each functional, in our DFT code, 4 runs (1 to 2 atoms): 6 to 13 s each on 8 vCPUs (AMD EPYC).", "a search for single sites' forms with the learned potential PET-OMat-S 1.0, which only proposes structures (108 atoms): 78 s on 4 vCPUs (AMD EPYC).", "r²SCAN relaxations of one site, in our DFT code (108 atoms): 220 s on 8 vCPUs (Intel Xeon)."]}